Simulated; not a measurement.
{"formula": "HgSe", "space_group": "P3_221", "property": "phonon spectrum", "method": {"name": "harmonic phonons by finite displacements in r²SCAN+rVV10", "program": "The DFT code for the forces and phonopy 4.13 for the interpolation, with our own scripts for the force constants and sums", "known_error": "In our tests of r²SCAN on insulators without moments, the highest optical frequency at Γ, without any longitudinal shift, was typically 1.3% from the measured one (91 crystals) and the entropy at 298 K 1.2% (62), with nine in ten within about 6 and 4%, but one soft polar mode was 30% too low."}, "notes": ["The force constants are from frozen waves at 8 distinct wavevectors, on a superlattice that is at least 17 Å across.", "The LO–TO splitting is from Born charges and ε∞ found by perturbation theory with r²SCAN.", "The optical frequencies at Γ are without the shift of the longitudinal modes.", "The sums over the modes are given whether or not the crystal survives to each temperature, and leave out anharmonicity and thermal expansion.", "An instability between the calculated wavevectors could be missed, as could a weak one to a uniform strain.", "The Debye temperature is that of a Debye spectrum with the same mean frequency, and can lie far from the usual one, which rests on the sound waves.", "The dispersion's lines are in the reciprocal axes of the conventional cell, and run from Γ up to the wave that doubles the primitive cell. A point with * is interpolated, which is least sure for the lowest branches, and can make a real mode imaginary. At ζ = 0 the longitudinal modes have their shift for that direction.", "The values leave out spin–orbit coupling.", "The remaining notes are on the crystal's structure and ground state.", "Without spin–orbit coupling, a narrow gap in r²SCAN+rVV10 of a compound of Sb, Te, Hg or Tl can be too wide as well as too narrow."], "values": {"has_imaginary_modes": false, "highest_frequency_cm-1": 233, "optical_frequencies_at_gamma_cm-1": [30, 38, 39, 39, 71, 71, 75, 78, 78, 149, 170, 170, 216, 216, 221], "highest_longitudinal_frequency_at_gamma_cm-1": 231, "frequencies_at_zone_boundary_cm-1": {"A": [20, 20, 25, 28, 38, 38, 50, 50, 58, 82, 93, 93, 153, 153, 188, 203, 227, 227], "M": [29, 36, 37, 38, 44, 45, 49, 62, 69, 86, 101, 114, 160, 178, 180, 214, 219, 232], "L": [32, 34, 36, 40, 41, 42, 46, 65, 67, 95, 98, 107, 163, 176, 180, 211, 225, 229]}, "dispersion_cm-1": {"(ζ, 0, 0)": {"ζ = 0": [0, 0, 0, 30, 38, 39, 40, 71, 75, 75, 78, 101, 149, 170, 172, 216, 221, 223], "ζ = 1/8*": [14, 15, 23, 33, 39, 39, 40, 69, 72, 76, 84, 102, 152, 171, 173, 215, 222, 223], "ζ = 1/4": [25, 28, 32, 35, 37, 43, 50, 65, 69, 80, 93, 104, 158, 173, 177, 214, 221, 227], "ζ = 3/8*": [29, 35, 36, 37, 40, 45, 53, 61, 69, 84, 99, 110, 160, 176, 180, 214, 220, 231], "ζ = 1/2": [29, 36, 37, 38, 44, 45, 49, 62, 69, 86, 101, 114, 160, 178, 180, 214, 219, 232]}, "(ζ, ζ, 0)": {"ζ = 0": [0, 0, 0, 30, 38, 39, 40, 71, 75, 75, 78, 101, 149, 170, 172, 216, 221, 223], "ζ = 1/6*": [24, 32, 34, 36, 40, 42, 52, 65, 66, 85, 96, 104, 160, 172, 178, 214, 220, 228], "ζ = 1/4": [31, 33, 35, 41, 43, 44, 53, 61, 62, 96, 104, 108, 167, 174, 180, 215, 219, 232], "ζ = 1/3*": [32, 34, 34, 44, 45, 45, 54, 58, 58, 104, 107, 107, 171, 176, 176, 217, 217, 233], "ζ = 1/2": [29, 36, 37, 38, 44, 45, 49, 62, 69, 86, 101, 114, 160, 178, 180, 214, 219, 232]}, "(0, 0, ζ)": {"ζ = 0": [0, 0, 0, 35, 38, 39, 39, 71, 71, 78, 78, 98, 149, 170, 170, 216, 216, 231], "ζ = 1/8*": [6, 7, 10, 33, 37, 39, 41, 67, 68, 78, 82, 98, 149, 164, 175, 212, 219, 231], "ζ = 1/4*": [11, 14, 19, 31, 35, 41, 42, 62, 64, 80, 86, 97, 150, 160, 181, 208, 222, 230], "ζ = 3/8*": [16, 20, 22, 31, 33, 40, 46, 56, 60, 82, 90, 95, 151, 156, 186, 205, 225, 229], "ζ = 1/2": [20, 20, 25, 28, 38, 38, 50, 50, 58, 82, 93, 93, 153, 153, 188, 203, 227, 227]}}, "density_of_states": {"bin_width_cm-1": 20, "percent_of_modes": [1, 23, 16, 11, 9, 7, 0, 2, 13, 2, 6, 10]}, "mean_frequency_cm-1": 103, "mean_frequency_by_element_cm-1": {"Hg": 67, "Se": 140}, "debye_temperature_of_the_mean_frequency_K": 198, "widest_gap_cm-1": 35, "branch_groups": [{"branches": 12, "range_cm-1": [0, 114], "kinetic_energy_percent": {"Hg": 65, "Se": 35}}, {"branches": 3, "range_cm-1": [149, 188], "kinetic_energy_percent": {"Se": 98}}, {"branches": 3, "range_cm-1": [203, 233], "kinetic_energy_percent": {"Se": 63, "Hg": 37}}], "zero_point_energy_meV_per_atom": 19.2, "vibrational_free_energy_meV_per_atom": {"50 K": 17, "100 K": 7, "200 K": -27, "298 K": -72, "600 K": -256, "1000 K": -559}, "vibrational_entropy_J_per_K_mol_atoms": {"50 K": 12.4, "100 K": 24.3, "200 K": 39.6, "298 K": 49.1, "600 K": 66.3, "1000 K": 79.0}, "isochoric_heat_capacity_J_per_K_mol_atoms": {"50 K": 14.2, "100 K": 20.0, "200 K": 23.4, "298 K": 24.2, "600 K": 24.8, "1000 K": 24.9}, "isochoric_specific_heat_at_298_K_J_per_g_K": 0.173, "mean_on_site_force_constant_N_per_m": {"Hg": 95, "Se": 109}, "rms_displacement_along_one_axis_at_298_K_Å": {"Hg": 0.152, "Se": 0.122}, "rms_displacement_along_one_axis_at_0_K_Å": {"Hg": 0.044, "Se": 0.046}, "rms_displacement_by_axis_at_298_K_Å": {"Hg": {"c": 0.141, "perpendicular to c": 0.157}, "Se": {"c": 0.12, "perpendicular to c": 0.123}}}, "measured": ["Measured on HgSe (zincblende, F-43m): Debye temperature 151 K (from elastic constants, low-temperature limit).", "Measured on HgSe (zinc blende, F-43m): Debye temperature 152 K (from elastic constants).", "Measured on HgSe (zinc blende, F-43m): heat capacity 49.79 J/(mol K), or 24.89 J/(K·mol of atoms) (300 K).", "Measured on HgSe (F-43m): heat capacity 49.8 J/(mol K) (300 K).", "Measured on HgSe (zinc blende, F-43m): heat capacity 49.79 J/(mol K) (300 K).", "Measured on HgSe (F-43m): highest zone-centre phonon 133 cm⁻¹ (90 K, Raman scattering).", "Measured on HgSe (cubic, F-43m): standard entropy 99 J/(mol K).", "Measured on HgSe (F-43m): standard entropy 100.9 J/(mol K) (298 K).", "Measured on HgSe (F-43m): zone-centre LO phonon 180 cm⁻¹.", "Measured on HgSe (zinc blende, F-43m): zone-centre LO phonon 174 cm⁻¹ (298 K, resonance Raman scattering)."], "structure": {"cell": {"a": 4.299, "c": 9.793}, "sites": [["Hg", "3a", 0.3041, 0, "2/3"], ["Se", "3b", 0.4857, 0, "1/6"]], "relaxed_in": "r²SCAN+rVV10", "starting_structure": "a calculated one from the Materials Project"}, "ground_state": {"method": "r²SCAN+rVV10", "program": "dft", "energy_above_hull_meV_per_atom": 0, "magnetic_order": "none"}, "notes_on_the_results": {"notes": ["The zone's boundary is listed only where a wave doubles the cell. The softest mode there has 79% of its kinetic energy on Hg and 21% on Se, and moves the atoms mostly perpendicular to c. Hg moves furthest."]}, "run_times": {"this_property": ["r²SCAN+rVV10 single point (6 atoms, 256 k-points): 20 s on 4 vCPUs (AMD EPYC).", "r²SCAN+rVV10 single point, 67 runs: from 8 s (6 atoms, 256 k-points) to 71 s (24 atoms, 64 k-points) on 16 vCPUs, summing to 45 min.", "r²SCAN DFPT permittivity and Born charges with their ground state (6 atoms, 196 k-points, further k-points of its own for the field's response): 83 s on 4 vCPUs (Intel Xeon 6975P-C).", "phonopy, phonon spectrum and thermal properties from given force constants (6 atoms): 2 s on 4 vCPUs (Intel Xeon).", "phonopy, phonon density of states from given force constants (6 atoms): 2 s on 4 vCPUs (Intel Xeon).", "phonopy, phonon dispersion from given force constants (6 atoms): 1 s on 4 vCPUs (Intel Xeon).", "Together these used 12 vCPU-hours."]}}